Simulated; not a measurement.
{"formula": "NdSF", "space_group": "P4/nmm", "property": "point defect", "of": {"defect": "interstitial Nd"}, "method": {"name": "HSE06 supercell at one k-point, with the atoms held where r²SCAN left them after a search in PBEsol, and corrected for its size, with the 4f electrons of Nd held in the core, as many as Nd³⁺ has", "program": "VASP 6.6.1, with our DFT code for the band gap and the permittivities, and pydefect 0.10.1 for the correction", "known_error": "This sort of defect wasn't checked systematically, but donors' levels deeper than 0.1 eV were 0.3 eV from measured ones on average, and anion vacancies' 0.5 eV; any level at which the 4f shell of Nd gains or loses an electron is missing, and so is any charge that needs one."}, "notes": ["Charges from +3 to +1 were calculated, in a supercell of 48 atoms whose images lie 10.5 Å apart. There, at one mean-value k-point, away from Γ, VASP relaxed six defect structures with PBEsol, and then, with r²SCAN, the best at each charge that the defect held. A relaxation stops, often at its first step in the second functional, once it is predicted to gain under 4 meV more in the first or 8 meV in the second, and that gain is counted. One that runs out of steps may have up to 50 meV left. The size correction (after Kumagai and Oba) uses a static permittivity of 13.6 to 15.6 by axis.", "Only its likeliest places were calculated, so a lower one may have been missed. Only the nearest neighbours are listed, so longer bonds may be left out.", "A shallow level's depth isn't the hybrid's own, since the model takes its mass and permittivity from the study in r²SCAN.", "The remaining notes are on the crystal's structure and ground state.", "Nd is calculated as trivalent, with its 4f electrons held in the core, so their moment and levels are left out. Its PAW file is pslibrary's, regenerated with an added f projector that was set by agreement with VASP.", "The gap in r²SCAN is typically 20 to 30% too narrow, by our tests."], "caution": "Some of these results are doubtful; see the notes after them.", "structure": {"origin_choice": 2, "cell": {"a": 3.946, "c": 6.935}, "sites": [["Nd", "2c", 0.25, 0.25, 0.2281], ["S", "2c", 0.25, 0.25, 0.6487], ["F", "2a", 0.75, 0.25, 0]], "relaxed_in": "r²SCAN", "starting_structure": "a measured one from the Crystallography Open Database"}, "values": {"host_band_gap_eV": 2.16, "stable_charges": null, "transition_levels": [{"charges": "+3/+2", "above_valence_band_eV": 1.94, "below_conduction_band_eV": 0.22, "kind": "shallow donor"}, {"charges": "+2/+1", "above_valence_band_eV": 2.06, "below_conduction_band_eV": 0.1, "kind": "shallow donor"}, {"charges": "+1/0", "above_valence_band_eV": null, "below_conduction_band_eV": null}]}, "ground_state": {"method": "r²SCAN", "program": "our DFT code", "energy_above_hull_meV_per_atom": 0, "magnetic_order_without_4f_moments": "none"}, "notes_on_the_results": {"notes": ["VASP then ran HSE06 on two of the defect's structures and on the perfect cell, with the atoms held. Those are the states that were stable in r²SCAN or might become so, and the hybrid hasn't tested any other charge. The valence-band top is the perfect cell's highest level, moved by r²SCAN's step from its k-point to the true top, and the gap of 2.2 eV is HSE06's by our DFT code. The 4f electrons of Nd are held in the core, so any band edge, level or trapping that they would bring is left out.", "The study in r²SCAN has these doubts. Whether a charge more negative than +1 is stable isn't known, since that turns on an energy that this method can't give. The hybrid ran only on its structures, so a level beside a charge of 0 isn't settled here either.", "As the Fermi level rises through the gap, the defect's charge seems to go from +3 to +2, then +1, then 0. (+3/+2) is shallow: no deeper state of its electron was found, and a hydrogen-like model with a calculated band mass of 0.4 free-electron masses binds it by roughly 0.22 eV. (+2/+1) is shallow: no deeper state of its electron was found, and a hydrogen-like model with a calculated band mass of 0.4 free-electron masses binds it by roughly 0.097 eV. (+1/0) is shallow: no supercell had that charge, and a hydrogen-like model with a calculated band mass of 0.4 free-electron masses binds it by roughly 0.024 eV. No negative state was found to be stable in the gap.", "Counting from the valence-band top, the study from r²SCAN's energies, in the same gap, has (+3/+1) not settled; (+1/0) not settled. Not all of that study's levels are settled.", "At a charge of +3, it has 5 S at 2.42 to 2.75 Å and 1 Nd at 2.79 Å, and one Nd atom has moved 1.2 Å away from it.", "No run was made at a charge of 0, so a deeper state there isn't ruled out. No run was made at a negative charge, since the search stops where PBEsol shows no level of the defect's own for more electrons, so such a state isn't ruled out."]}, "run_times": {"this_property": ["Our DFT code, r²SCAN single point (6 atoms, 96 k-points): 5 s on 4 vCPUs (Intel Xeon).", "Our DFT code, HSE06 single point with band energies (6 atoms, 108 k-points, bands at 2 k-points): 45 s on 16 vCPUs (Intel Xeon).", "Our DFT code, r²SCAN single point with band energies (6 atoms, 216 k-points, bands at 4 k-points): 6 s on 4 vCPUs (Intel Xeon).", "Our DFT code, r²SCAN DFPT Γ-point phonons, permittivity and Born charges with their ground state (6 atoms, 128 k-points, 128-point k-mesh for the field's response in a reduced basis, 1,008-point k-mesh for the sum of the electric susceptibility): 4.0 min on 4 vCPUs (Intel Xeon).", "pydefect, finite-size charge corrections, 13 runs: 2 to 3 s each on 4 vCPUs (AMD EPYC), summing to 29 s.", "Its runs, timed or not, include those on the perfect crystal, and the semilocal search for the defect's structures."]}}